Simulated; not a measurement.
{"formula": "TlHgGaCl4", "space_group": "C2/m", "property": "electric field gradients and quadrupole couplings", "method": {"name": "r²SCAN+rVV10", "program": "dft", "known_error": "These runs use's own PAW data, which differ from the ground state's."}, "notes": ["The gradients are for atoms at rest. Vzz is the tensor's principal value of largest size. A coupling is the size of eQVzz/h, for the isotope's tabulated quadrupole moment Q (Stone, IAEA, INDC(NDS)-0833, 2021). A site's number counts its element's sites in the structure's order.", "Spin–orbit coupling is left out, which can move the gradients at and beside Tl and Hg. In our tests it moved some heavy elements' by next to nothing, and Bi's in Bi₂Se₃ by over half.", "We haven't compared a gradient at Tl and Hg with measurement, so the known error doesn't cover it.", "The remaining notes are on the crystal's structure and ground state.", "Without spin–orbit coupling, the gap in r²SCAN+rVV10 of a halide of Tl or Pb is typically about 10% too narrow.", "With spin–orbit coupling a gap in r²SCAN+rVV10 is usually too narrow, so it needn't be nearer the real one than the gap without."], "caution": "Some of these results are doubtful; see the notes after them.", "values": {"sites": {"Tl": {"Vzz_1e21_V_per_m2": -6.22, "asymmetry": 0.61}, "Hg": {"Vzz_1e21_V_per_m2": -2.61, "asymmetry": 0.41, "Vzz_axis": "towards a neighbouring Hg", "isotope": "201Hg", "quadrupole_coupling_size_MHz": 24.5, "highest_NQR_line_MHz": 12.6}, "Ga": {"Vzz_1e21_V_per_m2": 1.24, "asymmetry": 0.89, "isotope": "69Ga", "quadrupole_coupling_size_MHz": 5.15, "highest_NQR_line_MHz": 2.9}, "Cl1": {"Vzz_1e21_V_per_m2": 16.4, "asymmetry": 0.15, "isotope": "35Cl", "quadrupole_coupling_size_MHz": 32.5, "highest_NQR_line_MHz": 16.3}, "Cl2": {"Vzz_1e21_V_per_m2": 17.5, "asymmetry": 0.12, "isotope": "35Cl", "quadrupole_coupling_size_MHz": 34.5, "highest_NQR_line_MHz": 17.3}, "Cl3": {"Vzz_1e21_V_per_m2": 16.2, "asymmetry": 0.15, "isotope": "35Cl", "quadrupole_coupling_size_MHz": 32.0, "highest_NQR_line_MHz": 16.1}}}, "structure": {"cell": {"a": 13.9, "b": 9.12, "c": 8.241, "beta": 115.05}, "sites": [["Tl", "4i", 0.2087, 0, 0.2911], ["Hg", "4i", 0.4425, 0, 0.6438], ["Ga", "4i", 0.178, 0, 0.7692], ["Cl", "4i", 0.0492, 0, 0.8535], ["Cl", "4i", 0.3269, 0, 0.0096], ["Cl", "8j", 0.1635, 0.1909, 0.5998]], "relaxed_in": "r²SCAN+rVV10", "starting_structure": "a calculated one from the Alexandria database"}, "ground_state": {"method": "r²SCAN+rVV10", "program": "dft", "energy_above_hull_meV_per_atom": 87, "magnetic_order": "none"}, "notes_on_the_results": {"notes": ["Where the asymmetry is near 1, Vzz's sign and axis say little."]}, "run_times": {"this_property": ["r²SCAN+rVV10 single point with electric field gradients (14 atoms, 80 k-points): 23 s on 4 vCPUs (Intel Xeon)."]}}